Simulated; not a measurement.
{"formula": "ZnNiHfO4", "space_group": "Imma", "property": "orbital make-up of the electronic states", "method": {"name": "r²SCAN+U (U = 2.4 eV on Ni), with Löwdin's projections of the states", "program": "our DFT code", "known_error": "In our tests on eleven compounds of Cr to Ni, VASP's U, which acts on other orbitals than our DFT code's, gave the d states 1 to 9 points more of the valence edge, in one made the lowest empty state another band's, and moved the d states' centre up by up to 0.4 eV and the anion's p down by up to 0.6 in the five where those were compared, while another choice of orbitals often changes a share by 10 to 60% of itself."}, "notes": ["Our DFT code projects the states on free atoms' orbitals, made orthogonal by Löwdin's method, and our own script averages over energy, so counts and shares are approximate.", "A shell's centre is the mean energy of the middle 80% of its filled states, over all its element's atoms, and its marks are the means around their 10% and 90% points. Its count includes its share of the bonds, so a formally empty shell has one too.", "What a shell has below the lowest energy that is counted, as in the 2s bands of N, O and F, is left out, so its count can be short.", "In our tests against measurement (in arXiv:1505.05245 and arXiv:2007.11150), r²SCAN put the d states of Zn and Cd 1.6 to 3.2 eV too high.", "Energies are from the valence-band top, and states are counted down to −12 eV, or −17 for Zn 3d. A shell may have gaps between its marks, so its centre is a mean and needn't be a level. Weight in a distant band can pull a mark far out, and the centre too.", "The U lowers the filled states of the shell that it acts on and raises the empty ones, so these figures depend on its size.", "The shares of the highest filled and the lowest empty state are means over any states that are degenerate with them. Those within 0.3 eV can differ, since a flatter band nearby can outweigh that state.", "These states are calculated without spin–orbit coupling, which would split Hf 5d.", "The remaining notes are on the crystal's structure and ground state.", "In our tests on oxides of divalent Mn or Ni, the gap in r²SCAN with a U was mostly too narrow, by up to 1.8 eV.", "r²SCAN+U can choose the wrong magnetic order, or give one to a crystal that really has none."], "caution": "Some of these results are doubtful; see the notes after them.", "structure": {"cell": {"a": 5.993, "b": 6.284, "c": 8.55}, "sites": [["Zn", "4e", 0, 0.25, 0.6359], ["Ni", "4c", 0.25, 0.25, 0.25], ["Hf", "4a", 0, 0, 0], ["O", "8h", 0, 0.0179, 0.2414], ["O", "8i", 0.2306, 0.25, 0.0014]], "relaxed_in": "r²SCAN+U (U = 2.4 eV on Ni)", "starting_structure": "a calculated one from the Alexandria database"}, "values": {"filled_shells": {"Zn 3d": {"electrons_per_atom": 9.9, "centre_eV": -4.89, "lower_mark_eV": -5.8, "upper_mark_eV": -2.7}, "Ni 3d": {"electrons_per_atom": 8.2, "centre_eV": -2.79, "lower_mark_eV": -5.3, "upper_mark_eV": -0.9}, "Hf 5d": {"electrons_per_atom": 1.7, "centre_eV": -4.28, "lower_mark_eV": -6.1, "upper_mark_eV": -2.2}, "O 2p": {"electrons_per_atom": 5.1, "centre_eV": -3.18, "lower_mark_eV": -5.7, "upper_mark_eV": -1.0}}, "shares_within_0.3_eV_of_the_valence_band_top_percent": {"O 2p": 72, "Ni 3d": 21, "Hf 5d": 3, "Zn 3d": 2, "the rest": 2}, "shares_within_0.3_eV_of_the_conduction_band_bottom_percent": {"Hf 5d": 13, "O 2p": 5, "Ni 3d": 4, "the rest": 78}, "shares_of_the_highest_filled_state_percent": {"O 2p": 73, "Ni 3d": 21, "Hf 5d": 4, "Zn 3d": 1, "the rest": 1}, "shares_of_the_lowest_empty_state_percent": {"Hf 5d": 10, "O 2p": 2, "Ni 3d": 1, "the rest": 87}}, "ground_state": {"method": "r²SCAN+U", "program": "our DFT code", "energy_above_hull_meV_per_atom": 65, "magnetic_order": "antiferromagnetic"}, "notes_on_the_results": {"notes": ["The rest of the states lies in shells that aren't named, such as most elements' outer s, or in no orbital, as between the atoms. At the conduction-band bottom it is so large that the named shells are a poor description. Most metals' empty p shells aren't projected on, so their neighbours' counts and shares take in part of that weight."]}, "run_times": {"this_property": ["Our DFT code, r²SCAN+U single point with density of states (28 atoms, 60 k-points, 630-point k-mesh for the density of states, spin-polarised): 95 s on 16 vCPUs (AMD EPYC)."]}}